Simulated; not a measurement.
{"formula": "CaIn2", "space_group": "P6_3/mmc", "property": "Seebeck coefficient against doping and temperature", "of": {"carriers": "electrons"}, "method": {"name": "Boltzmann equation at a constant relaxation time, on HSE06's bands with spin–orbit coupling, as our own script fitted them to its levels and r²SCAN's", "program": "The DFT code and BoltzTraP2 26.3.1", "known_error": "In our tests on five undoped semimetals at 300 K, it had the wrong sign in two, and missed the measured coefficients by 8 to 79 μV/K, while it gave another, Fe₂VAl, a false gap of about 1 eV. In later tests with the DFT code on ScAs and WSi₂, whose bands overlap by over 1 eV, it had the right signs, and missed their small coefficients by up to 7 μV/K. Our only test on a doped crystal whose bands overlap by over 0.1 eV in r²SCAN was Cu₃SbSe₄, which is really a semiconductor, and there it missed measured coefficients by up to 370 μV/K."}, "notes": ["Each mass is that of one parabolic band with as many electrons and the same conductivity or Seebeck coefficient. Those are of the electrons alone, and count the undoped crystal's own among them.", "The values without an axis are for grains of all orientations side by side.", "While one sign of carrier conducts, the coefficient depends on how the relaxation time changes with energy, and not on its length. The second set of values has scattering in proportion to the density of states, which in doped crystals missed measurements by more, nearly always falling short, and sometimes had the wrong sign. Among undoped semimetals it had the measured sign in CoSi, NbP, NbAs, TaAs and ScAs, but on r²SCAN's bands not in Fe₂VAl.", "Doping only moves the Fermi level in the static crystal's bands, which is crude at 10²¹ per cm³. Phonon drag and polarons are left out, and whether the crystal can be so doped or so heated isn't calculated."], "caution": "Some of these results are doubtful; see the notes after them.", "structure": {"cell": {"a": 4.899, "c": 7.804}, "sites": [["Ca", "2b", 0, 0, 0.25], ["In", "4f", "1/3", "2/3", 0.0498]], "relaxed_in": "r²SCAN", "starting_structure": "a calculated one from the Materials Project"}, "values": {"net_doping_per_cm3": [1e+18, 1e+19, 1e+20, 1e+21], "seebeck_coefficient_microvolt_per_K": {"300 K": [-12, -12, -13, -19], "600 K": [-24, -24, -26, -35], "900 K": [-33, -34, -37, -49]}, "seebeck_coefficient_with_scattering_by_density_of_states_microvolt_per_K": {"300 K": [2, 2, 4, -10], "600 K": [0, 0, 0, -15], "900 K": [-2, -2, -3, -18]}, "seebeck_coefficient_by_axis_microvolt_per_K": {"a": {"300 K": [-16, -16, -17, -20], "600 K": [-32, -32, -33, -37], "900 K": [-44, -44, -47, -52]}, "c": {"300 K": [7, 7, 6, -14], "600 K": [10, 9, 6, -24], "900 K": [12, 11, 7, -32]}}, "conductivity_over_relaxation_time_1e18_per_ohm_m_s": {"300 K": [94, 95, 98, 140], "600 K": [96, 97, 100, 150], "900 K": [100, 100, 100, 150]}, "conductivity_over_relaxation_time_by_axis_1e18_per_ohm_m_s": {"a": {"300 K": [110, 120, 120, 190], "600 K": [120, 120, 120, 190], "900 K": [120, 120, 130, 190]}, "c": {"300 K": [53, 53, 52, 58], "600 K": [55, 55, 54, 60], "900 K": [58, 58, 57, 63]}}, "undoped_seebeck_coefficient_microvolt_per_K": {"300 K": -12, "600 K": -24, "900 K": -33}, "undoped_seebeck_coefficient_with_scattering_by_density_of_states_microvolt_per_K": {"300 K": 2, "600 K": 0, "900 K": -2}, "undoped_seebeck_coefficient_by_axis_microvolt_per_K": {"a": {"300 K": -16, "600 K": -32, "900 K": -44}, "c": {"300 K": 7, "600 K": 10, "900 K": 12}}, "undoped_conductivity_over_relaxation_time_1e18_per_ohm_m_s": {"300 K": 94, "600 K": 96, "900 K": 100}, "undoped_conductivity_over_relaxation_time_by_axis_1e18_per_ohm_m_s": {"a": {"300 K": 110, "600 K": 120, "900 K": 120}, "c": {"300 K": 53, "600 K": 55, "900 K": 58}}, "undoped_carriers_of_each_sign_per_cm3": {"300 K": 4.2e+20, "600 K": 4.4e+20, "900 K": 4.8e+20}, "fermi_level_above_the_conduction_band_bottom_eV": {"300 K": [0.28, 0.28, 0.31, 0.48], "600 K": [0.28, 0.28, 0.3, 0.47], "900 K": [0.27, 0.27, 0.29, 0.46]}, "conductivity_mass_in_electron_masses": {"300 K": [0.24, 0.24, 0.25, 0.29], "600 K": [0.25, 0.25, 0.26, 0.29], "900 K": [0.26, 0.26, 0.26, 0.29]}, "seebeck_mass_in_electron_masses": {"300 K": [0.73, 0.73, 0.77, 1.0], "600 K": [0.8, 0.8, 0.82, 1.0], "900 K": [0.85, 0.85, 0.87, 1.0]}, "highest_power_factor_over_relaxation_time_1e10_W_per_m_K2_s": {"300 K": 5.1, "600 K": 18, "900 K": 36}, "doping_at_that_power_factor_per_cm3": {"300 K": 1e+21, "600 K": 1e+21, "900 K": 1e+21}, "seebeck_coefficient_at_that_power_factor_microvolt_per_K": {"300 K": -19, "600 K": -35, "900 K": -49}, "overlap_of_these_bands_eV": 0.98}, "ground_state": {"method": "r²SCAN", "program": "dft", "energy_above_hull_meV_per_atom": 0, "magnetic_order": "none"}, "notes_on_the_results": {"notes": ["The bands are r²SCAN's, corrected by a fit to HSE06's own levels at 39 k-points. Near the edges the fit misses a point that is left out of it by about 7 meV, on average.", "The bands have an overlap of 0.98 eV, against an overlap of 0.92 eV in r²SCAN with spin–orbit coupling. A narrow gap or an overlap can change much with the method, and these results with it.", "Within 0.3 eV of their bottom, the conduction bands have minima at M (3 valleys). Valleys with a barrier of under 15 meV between them count as one.", "BoltzTraP2 interpolated the bands from 665 k-points that symmetry leaves distinct, and misses further points in and around the overlap by about 7 meV.", "If the real crystal has a gap, even HSE06 may leave it too narrow or closed, since the structure was relaxed without one, which can move the bonds that set it.", "The undoped crystal's own electrons and holes change the coefficient by 10 μV/K or more up to 10²¹ per cm³ at 300 K, up to 10²¹ at 600 K and up to 10²¹ at 900 K, and the second set's often at heavier doping and lower temperature too. Those values hang on the overlap, and on giving electrons and holes the same relaxation time.", "The undoped values hang on the overlap, and the coefficient above all on the assumption that electrons and holes have the same relaxation time. At 300 K the two sets disagree even in its sign, so the bands alone don't settle it.", "The highest power factor is sought among the dopings of 10¹⁷ to 10²¹ per cm³ that give the coefficient the carriers' own sign, and leave the Fermi level within 0.5 eV of the overlap. At 300, 600 and 900 K it is still rising at one of those limits. At 300, 600 and 900 K its coefficient is under 100 μV/K in size, so the carriers' own conduction of heat would leave a poor thermoelectric.", "The remaining notes are on the crystal's structure and ground state.", "Learned potentials relaxed some other structures of this formula and put them higher, and DFT didn't calculate them, so one may still be lower."]}, "run_times": {"this_property": ["r²SCAN+SOC single point with band energies, 10 runs (6 atoms, 486 k-points): from 11 s (bands at 7 k-points) to 27 s (bands at 122 k-points) on 16 vCPUs (AMD EPYC), summing to 3.1 min.", "Gaussian-process model of a hybrid's correction to the bands, 3 runs: 2 s each on 4 vCPUs (AMD EPYC), summing to 6 s.", "HSE06+SOC single point with band energies, 2 runs (6 atoms, 48 k-points, light settings): 4.0 min (bands at 13 k-points) and 5.8 min (bands at 18 k-points) on 16 vCPUs (AMD EPYC).", "BoltzTraP2, band interpolation and Boltzmann transport (6 atoms, 11 bands, 665 irreducible k-points): 33 s on 4 vCPUs (AMD EPYC).", "BoltzTraP2, band interpolation and search for valleys (6 atoms, 11 bands, 665 irreducible k-points): 27 s on 4 vCPUs (AMD EPYC).", "Together these used 3.5 vCPU-hours."]}}